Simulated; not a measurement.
{"formula": "PdSeO3", "space_group": "C2/m", "property": "point defect", "of": {"defect": "interstitial Li"}, "method": {"name": "r²SCAN+rVV10 supercell at one k-point, searched from several starting structures in PBEsol, corrected for its size, and set against HSE06's band edges", "program": "VASP 6.6.1, with our DFT code for the band edges and the permittivity, and pydefect 0.10.1 for the correction", "known_error": "This sort of defect wasn't checked systematically, but donors' levels deeper than 0.1 eV were 0.4 eV from measured ones on average, and anion vacancies' 0.6 eV; formation energies were 0.5 eV off for Schottky and Frenkel pairs, nearly all in halides, and a like calculation of neutral oxygen vacancies was 0.8 eV off."}, "notes": ["Charges from +1 to −1 were calculated, in a supercell of 50 atoms whose images lie 9.7 Å apart. There, at one mean-value k-point, away from Γ, VASP relaxed six defect structures with PBEsol, and then, with r²SCAN+rVV10, the best at each charge that the defect held. A relaxation stops, often at its first step in the second functional, once it is predicted to gain under 4 meV more in the first or 8 meV in the second, and that gain is counted. One that runs out of steps may have up to 50 meV left. The size correction (after Kumagai and Oba) uses a static permittivity of 5.1 to 7.6 by axis.", "By these energies the crystal can't form from O₂ at 1000 K and 1 bar (−1.10 eV for O), so, of the growths that its competing phases allow, the one that needs the least of that gas is taken, whether or not it is the best. These energies put the crystal 7 meV per atom above its competing phases of other formulas, which is within the functional's error, so it is taken as level with them, which narrows the chemical potentials' range or fixes them. From its element at 0 K, whatever else that would form, it costs 3.56 eV less.", "Only its likeliest places were calculated, so a lower one may have been missed. Only the nearest neighbours are listed, so longer bonds may be left out."], "caution": "Some of these results are doubtful; see the notes after them.", "values": {"host_band_gap_eV": 2.19, "stable_charges": [1, 0], "further_charges_may_be_stable": true, "transition_levels": [{"charges": "+1/0", "above_valence_band_eV": null, "below_conduction_band_eV": null}], "formation_energy_with_fermi_level_at_valence_band_top_eV": {"+1": 0.16, "0": null}, "formation_energy_with_fermi_level_in_mid_gap_eV": 1.26, "growth_for_these_energies": {"chemical_potentials_from_elements_at_0_K_eV": {"Li": -3.56}, "in_equilibrium_with": ["the phases into which the crystal would decompose, in its place", "solid PdO from the Materials Project", "solid PdSe₂O₅ from the Materials Project", "solid PdSe from the Materials Project", "solid Li₂SeO₃ (structure by analogy)"]}, "unpaired_electrons": {"+1": 0, "0": 1}}, "structure": {"cell": {"a": 6.582, "b": 7.082, "c": 7.017, "beta": 117.35}, "sites": [["Pd", "4e", 0.25, 0.25, 0], ["Se", "4i", 0.1691, 0, 0.3556], ["O", "4i", 0.1136, 0, 0.8655], ["O", "8j", 0.2244, 0.3083, 0.7096]], "relaxed_in": "r²SCAN+rVV10", "starting_structure": "a calculated one from the Materials Project"}, "ground_state": {"method": "r²SCAN+rVV10", "program": "our DFT code", "energy_above_hull_meV_per_atom": 7, "magnetic_order": "none"}, "notes_on_the_results": {"notes": ["Aligned by the mean electrostatic potential, HSE06's valence-band top lies 0.85 eV below r²SCAN+rVV10's, and its conduction-band bottom 0.64 eV above r²SCAN+rVV10's, whose gap is 0.70 eV with the supercell's settings. Unless it is said below, a deep level stays put while those edges move, so its depth changes by that edge's shift.", "It isn't known whether the defect can turn negative.", "At a charge of +1, it has 3 O at 2.03 to 2.16 Å. At a charge of 0 the defect has the localised electron. 44% of its orbital is on one Pd, with 7% on another Pd nearby. The first Pd's 4 bonds to O, of 2.00 to 2.03 Å, lengthen by 0.10 Å.", "The following capture's numbers are only for information, and aren't settled, since the energy of one of its two charges isn't. At a charge of 0 the defect can capture a hole from the valence-band top, which frees 1.73 eV. The atoms then move, by 2.2 amu^½ Å in mass-weighted distance, and give 0.44 eV to phonons, so the emission peaks at 1.29 eV. Of that relaxation, 0.09 eV is the correction for the cell's size, mostly for the ions' polarisation beyond it. The motion and its forces are only those within the cell. By the forces that set off that motion, the phonons' mean energy is 55 meV, and so the Huang–Rhys factor is 8.0. That makes the band 0.36 eV wide at half its height in the cold, and 0.41 eV at 300 K. The two states' parabolas cross 0.95 eV up, which is the classical barrier to capture without light. Any error in HSE06's gap passes into these energies.", "At a charge of 0 the electron is loosely trapped. In our tests such ones came out up to 1.1 eV deeper than in HSE06, so that charge's energy and levels aren't settled.", "These numbers aren't settled, and are only for information. With the Fermi level at the valence-band top, the formation energy came out at 1.89 eV at a charge of 0. A localised carrier's energy is from an orbital of the distorted cell without it, and moves with its band edge from r²SCAN to HSE06. Counted from the valence-band top, the runs put the level (+1/0) at 1.73 eV.", "The remaining notes are on the crystal's structure and ground state.", "In our tests on compounds of Rh, Ir, Pd, Pt or Au with oxygen or a halogen, so narrow a gap in r²SCAN+rVV10 was typically 45 to 65% narrower than HSE06's, which may itself be too wide."]}, "run_times": {"this_property": ["Our DFT code, r²SCAN single point, 2 runs (10 atoms): 7 s (64 k-points) and 10 s (288 k-points) on 4 vCPUs (AMD EPYC).", "Our DFT code, r²SCAN single point with band energies (10 atoms, 144 k-points, bands at 258 k-points): 8 s on 16 vCPUs (AMD EPYC).", "Our DFT code, r²SCAN single point with band energies, 2 runs (10 atoms, 144 k-points): 7 s (bands at 22 k-points) and 11 s (bands at 4 k-points) on 4 vCPUs.", "Our DFT code, HSE06 single point with band energies (10 atoms, 128 k-points, bands at 2 k-points): 52 s on 16 vCPUs (AMD EPYC).", "Our DFT code, r²SCAN DFPT Γ-point phonons, permittivity and Born charges with their ground state (10 atoms, 288 k-points, further k-points of its own for the field's response): 3.7 min on 16 vCPUs (Intel Xeon).", "pydefect, finite-size charge corrections, 13 runs: 2 to 4 s each on 4 vCPUs, summing to 31 s.", "Its runs, timed or not, include those on the perfect crystal, and any on an element, but not those behind its hull of competing phases."]}}